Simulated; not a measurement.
{"formula": "Ag2Ga", "space_group": "P-62m", "property": "surface energy and work function", "of": {"face": "(1 0 -1 0)", "termination": "Ag, with Ga at 0.20 Å, Ag at 0.40 Å and Ag2Ga at 2.44 Å beneath it as cut"}, "method": {"name": "r²SCAN on a slab", "program": "dft", "known_error": "In our r²SCAN tests, work functions were 0.2 eV too low on average and up to 0.7 (37 faces of 16 crystals), and five elements' mean surface energies within 21% of measurement; compounds' are untested."}, "notes": ["The surface stress is rough: in our test on one face of a metal, it went from 0.8 to 1.9 N/m with the mesh and the thickness.", "The cut breaks 26.7 Ag–Ga (2.71 to 2.87 Å) and 17.8 Ag–Ag (2.96 Å) bonds per nm², for the two new faces together.", "The slab is bare and stoichiometric. A learned potential (PET-OMat) chose its cut and starting positions, from which r²SCAN relaxed it. A reconstruction may have been missed, and no other thickness was tried."], "values": {"surface_energy_J_per_m2": 0.87, "work_function_eV": 4.45, "tensile_surface_stress_averaged_over_directions_N_per_m": 1.8, "outer_atoms_move_out_from_slab_middle_A": {"Ag": -0.13}}, "structure": {"cell": {"a": 7.752, "c": 2.899}, "sites": [["Ag", "3f", 0.3632, 0, 0], ["Ag", "3g", 0.6961, 0, 0.5], ["Ga", "1a", 0, 0, 0], ["Ga", "2d", "1/3", "2/3", 0.5]], "relaxed_in": "r²SCAN", "starting_structure": "a calculated one from the Materials Project", "slab": {"atoms": 18, "thickness_A": 13.4, "surface_cell": {"a": 2.9, "b": 7.75, "gamma": 90.0}}}, "ground_state": {"method": "r²SCAN", "program": "dft", "energy_above_hull_meV_per_atom": 1, "magnetic_order": "none"}, "notes_on_the_results": {"notes": ["Another cut of this face gives 0.94 J/m²."]}, "run_times": {"this_property": ["The learned potential PET-OMat, first guess at the structure, which DFT may not use (9 atoms): 9 s on 4 vCPUs (Intel Xeon).", "The learned potential PET-OMat, screening and relaxations of candidate slabs, 4 runs (at most 112 atoms): from 42 s (1 face) to 2.5 min (9 faces) on 16 vCPUs, summing to 5.2 min.", "r²SCAN relaxation in a fixed cell, 5 runs (cell with vacuum): from 23 s (18 atoms, 65 k-points, 4 steps) to 70 s (36 atoms, 39 k-points, 4 steps) on 16 vCPUs (AMD EPYC), summing to 3.4 min.", "r²SCAN single point, 6 runs: from 22 s (18 atoms, 133 k-points, cell with vacuum) to 93 s (36 atoms, 76 k-points, cell with vacuum) on 16 vCPUs (AMD EPYC), summing to 5.2 min.", "r²SCAN single point, 2 runs (9 atoms): 28 s (1,127 k-points) and 1.8 min (1,615 k-points) on 4 vCPUs (AMD EPYC).", "r²SCAN single point (9 atoms, 1,330 k-points): 74 s on 4 vCPUs (AMD EPYC 9R45).", "Together these used 3.9 vCPU-hours.", "These runs were for 5 cuts of its faces together."]}}